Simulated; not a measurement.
{"material": "amorphous Al₅₈Si₄₂ oxide", "family": "silicate glasses and oxynitrides", "design": {"base": "Al", "second": "Si", "second_percent": 42, "third": null, "third_percent": 0, "fourth": null, "fourth_percent": 0, "nitrogen": 0}, "nominal_atomic_percent": {"Al": 21.4, "O": 63.1, "Si": 15.5}, "method": "One cell of this glass, which learned potentials quenched from the melt and DFT then relaxed. One cell's values scatter about the glass's. Springs kept the hot anions from pairing. So fast a quench leaves more disorder than a real glass has, and the composition may really crystallise or unmix. VASP then calculated the cells in r²SCAN+rVV10 at one k-point, without spin. A learned potential proposes how the ions follow a strain or a field, and directions in which it slides are pinned. That can leave one cell's modulus a fifth too high. The moduli are Voigt's averages, an upper bound. Neighbours are counted within 1.32 times the cation's usual distance to its three nearest anions, and their means are over the cations. The mean bond length averages each kind of bond's median. The formation energy is from the elements' crystals and molecules, with no correction. The electrons' responses are plain r²SCAN's. The spectrum is of independent electrons on a finer mesh, with the empty bands raised by HSE06's shift. Tauc's line is fitted where α is 30,000 to 200,000 per cm, and no gap is given where it ends well below the cells' lowest transitions. The index is at 633 nm, from ε∞ in a finite field, with that spectrum's dispersion.", "check_against_measurements": {"summary": "Against measurements on dense films and bulk glasses of oxides and oxynitrides, this method's mean error, and its root-mean-square error in a change, were: density 1% low and 5% (45 cases); Young's modulus 18% low and 21% (29 cases); index 1% high and 3% (34 cases); dielectric constant κ 3% low and 37% (76 cases); Tauc gap 13% low and 23% (31 cases, and 1 with no value). Over amorphous materials of all sorts, they were 1% high and 2% for 50 bond lengths, and 1% high and 13% for 53 coordination numbers. No formation energy or thermal conductivity was compared.", "properties": {"density": {"bar": "met", "least_change_taken_as_resolved": "12%"}, "Young's modulus": {"bar": "missed, with an error in a change of 21% (23% among films), against a bar of 11% and 64% for predicting no change", "least_change_taken_as_resolved": "26%"}, "refractive index": {"bar": "missed, with an error in a change of 4.1% among films, against a bar of 3.5% and 19% for predicting no change", "least_change_taken_as_resolved": "7%"}, "dielectric constant κ": {"bar": "missed, with an error in a change of 37% (45% among films), against a bar of 15% and 90% for predicting no change", "least_change_taken_as_resolved": "45%"}, "Tauc gap": {"bar": "missed, with an error in a change of 23%, against a bar of 9% and 39% for predicting no change", "least_change_taken_as_resolved": "26%"}, "mean bond length": {"bar": "missed, with an error in a change of 2.7% among films, against a bar of 2% and 22% for predicting no change", "least_change_taken_as_resolved": "4%"}, "mean coordination number": {"bar": "missed, with an error in a change of 13% (15% among films), against a bar of 10% and 69% for predicting no change", "least_change_taken_as_resolved": "17%"}}}, "atoms_in_the_cell": {"Al": 22, "O": 65, "Si": 16}, "density_g_per_cm3": 2.678, "youngs_modulus_gpa": 96.382, "mean_coordination": 4.289, "mean_bond_length_angstrom": 1.729, "formation_energy_ev_per_atom": -3.077, "bulk_modulus_gpa": 62.754, "shear_modulus_gpa": 38.738, "failures": [], "structure_from_the_learned_potential": {"cubic_cell_side_angstrom": 10.929, "positions_angstrom": {"Al": [[2.299, 1.547, 5.033], [1.02, 5.414, 3.248], [10.219, 0.01, 8.739], [7.287, 10.786, 1.447], [4.441, 0.294, 0.216], [0.489, 7.0, 0.392], [4.476, 9.88, 2.583], [2.974, 8.782, 10.731], [8.613, 6.427, 1.691], [6.228, 1.715, 9.921], [6.059, 7.149, 3.865], [6.036, 8.057, 1.318], [9.559, 9.202, 6.754], [2.546, 10.554, 8.691], [8.596, 3.916, 10.607], [7.21, 6.405, 9.888], [3.219, 3.168, 10.131], [2.657, 6.63, 6.513], [7.845, 1.022, 6.559], [0.967, 3.737, 0.841], [0.984, 2.425, 8.566], [6.306, 10.453, 4.554]], "O": [[2.168, 8.826, 8.956], [3.959, 10.735, 7.708], [6.234, 0.426, 0.201], [1.043, 2.458, 5.76], [6.207, 10.512, 2.808], [2.731, 9.183, 3.089], [2.667, 2.931, 1.056], [4.109, 4.662, 10.08], [0.981, 5.502, 1.098], [10.089, 1.909, 8.807], [0.033, 3.796, 7.45], [4.457, 1.866, 10.188], [2.291, 1.677, 3.358], [2.987, 8.08, 5.508], [6.007, 9.071, 7.533], [4.443, 3.252, 2.938], [4.574, 9.344, 0.781], [6.182, 0.296, 6.156], [5.769, 6.857, 10.915], [0.325, 9.795, 2.872], [2.711, 5.163, 3.615], [10.425, 0.871, 4.215], [8.081, 5.516, 0.255], [6.186, 6.616, 6.217], [1.317, 3.235, 10.092], [4.964, 4.174, 7.003], [9.9, 3.461, 0.83], [3.237, 7.084, 10.633], [2.4, 4.652, 6.396], [6.604, 8.673, 4.937], [0.27, 7.102, 9.645], [4.028, 0.716, 1.884], [4.326, 5.532, 1.594], [1.48, 8.484, 0.885], [8.696, 0.528, 2.147], [3.671, 2.22, 5.843], [7.535, 9.125, 0.815], [5.063, 8.164, 2.825], [9.027, 4.34, 8.981], [8.356, 8.013, 6.789], [0.518, 3.667, 2.669], [4.007, 6.509, 7.564], [9.564, 10.088, 10.213], [8.423, 2.633, 6.876], [2.989, 10.579, 10.383], [7.909, 0.671, 4.695], [5.307, 5.588, 3.997], [6.441, 0.746, 8.451], [7.227, 7.113, 2.469], [0.298, 5.034, 4.906], [8.166, 7.822, 9.631], [9.014, 10.822, 7.308], [0.853, 7.199, 3.111], [1.105, 0.591, 8.455], [9.711, 7.681, 0.87], [4.371, 10.267, 4.482], [2.806, 2.873, 8.237], [7.337, 2.824, 10.459], [9.458, 5.331, 2.707], [6.432, 5.679, 8.574], [8.922, 2.817, 3.36], [1.779, 10.594, 5.073], [1.138, 7.044, 7.183], [10.355, 9.321, 5.253], [10.756, 9.183, 8.033]], "Si": [[1.3, 8.574, 2.502], [0.18, 10.366, 4.365], [0.852, 7.956, 8.449], [8.972, 1.209, 3.558], [5.381, 5.713, 7.393], [4.303, 5.961, 0.054], [3.38, 2.184, 2.333], [9.836, 3.791, 2.466], [6.812, 8.097, 6.494], [9.443, 3.199, 7.973], [3.003, 9.434, 4.728], [0.846, 4.037, 5.987], [8.842, 8.744, 10.74], [5.542, 10.647, 7.559], [4.192, 4.891, 3.071], [3.539, 3.435, 6.871]]}}, "structure_relaxed_by_dft": {"cubic_cell_side_angstrom": 10.89, "positions_angstrom": {"Al": [[2.292, 1.529, 5.025], [1.02, 5.397, 3.223], [10.175, 0.016, 8.705], [7.273, 10.752, 1.436], [4.429, 0.282, 0.201], [0.494, 6.971, 0.396], [4.456, 9.847, 2.57], [2.964, 8.742, 10.679], [8.594, 6.421, 1.705], [6.198, 1.728, 9.89], [6.037, 7.124, 3.859], [6.009, 8.034, 1.314], [9.521, 9.161, 6.726], [2.522, 10.51, 8.645], [8.562, 3.916, 10.579], [7.201, 6.388, 9.855], [3.195, 3.152, 10.089], [2.646, 6.596, 6.492], [7.812, 1.024, 6.526], [0.959, 3.708, 0.844], [0.968, 2.419, 8.526], [6.285, 10.428, 4.531]], "O": [[2.161, 8.778, 8.91], [3.929, 10.698, 7.659], [6.219, 0.426, 0.19], [1.044, 2.447, 5.757], [6.188, 10.47, 2.786], [2.722, 9.162, 3.079], [2.661, 2.918, 1.051], [4.104, 4.635, 10.024], [0.979, 5.475, 1.11], [10.034, 1.911, 8.777], [0.028, 3.792, 7.427], [4.431, 1.854, 10.146], [2.272, 1.658, 3.35], [2.99, 8.039, 5.491], [5.983, 9.04, 7.524], [4.453, 3.213, 2.927], [4.564, 9.303, 0.766], [6.157, 0.296, 6.134], [5.755, 6.837, 10.868], [0.324, 9.787, 2.847], [2.707, 5.122, 3.595], [10.394, 0.887, 4.215], [8.067, 5.517, 0.268], [6.139, 6.601, 6.195], [1.303, 3.218, 10.057], [4.956, 4.151, 6.985], [9.859, 3.444, 0.831], [3.217, 7.044, 10.608], [2.397, 4.638, 6.372], [6.582, 8.652, 4.92], [0.268, 7.057, 9.612], [4.009, 0.698, 1.868], [4.34, 5.483, 1.583], [1.473, 8.466, 0.866], [8.686, 0.529, 2.13], [3.672, 2.2, 5.815], [7.508, 9.092, 0.814], [5.028, 8.128, 2.82], [8.978, 4.347, 8.952], [8.329, 7.962, 6.772], [0.52, 3.634, 2.666], [3.98, 6.481, 7.563], [9.541, 10.072, 10.191], [8.382, 2.638, 6.836], [2.978, 10.534, 10.329], [7.879, 0.657, 4.674], [5.3, 5.557, 3.996], [6.416, 0.765, 8.422], [7.2, 7.092, 2.47], [0.295, 5.02, 4.877], [8.153, 7.801, 9.591], [8.977, 10.784, 7.275], [0.852, 7.182, 3.091], [1.086, 0.589, 8.418], [9.689, 7.666, 0.88], [4.359, 10.245, 4.469], [2.789, 2.857, 8.206], [7.276, 2.853, 10.455], [9.448, 5.324, 2.708], [6.422, 5.662, 8.546], [8.874, 2.819, 3.365], [1.77, 10.553, 5.072], [1.114, 7.004, 7.135], [10.313, 9.28, 5.224], [10.712, 9.15, 8.008]], "Si": [[1.296, 8.56, 2.482], [0.178, 10.336, 4.351], [0.838, 7.912, 8.409], [8.941, 1.209, 3.547], [5.359, 5.693, 7.375], [4.3, 5.929, 0.047], [3.367, 2.162, 2.326], [9.799, 3.777, 2.47], [6.786, 8.07, 6.475], [9.393, 3.205, 7.94], [3.001, 9.4, 4.721], [0.84, 4.031, 5.966], [8.82, 8.723, 10.706], [5.518, 10.619, 7.536], [4.196, 4.853, 3.065], [3.53, 3.415, 6.843]]}}, "run_times": ["melt and quench on the learned potential PET-MAD-S 1.6, 6 runs (100 to 103 atoms): 3,483 to 9,399 s each on 4 vCPUs (AMD EPYC, Intel Xeon).", "r²SCAN+rVV10 relaxation in VASP, 6 runs (100 to 103 atoms): 179 to 346 s each on 16 vCPUs (AMD EPYC, Intel Xeon).", "r²SCAN response to a field in VASP, 4 runs (103 atoms): 482 to 1,229 s each on 16 vCPUs (AMD EPYC, Intel Xeon).", "r²SCAN+rVV10 force constants in VASP, 4 runs (103 atoms): 331 to 470 s each on 16 vCPUs (AMD EPYC, Intel Xeon).", "r²SCAN+rVV10 elastic constants in VASP, 5 runs (100 to 103 atoms): 542 to 829 s each on 16 vCPUs (AMD EPYC, Intel Xeon).", "HSE06 levels in VASP, 4 runs (103 atoms): 75 to 97 s each on 16 vCPUs (AMD EPYC, Intel Xeon).", "r²SCAN optical spectrum in VASP, 4 runs (103 atoms): 328 to 676 s each on 16 vCPUs (AMD EPYC, Intel Xeon).", "r²SCAN+rVV10 elastic constants in VASP, with no result: 1,014 s on 16 vCPUs (AMD EPYC)."]}